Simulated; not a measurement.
{"formula": "LaZnSbO", "space_group": "P4/nmm", "property": "vacancy", "of": {"defect": "O vacancy", "charge": 0}, "method": {"name": "r²SCAN supercell, relaxed in a fixed cell", "program": "dft", "known_error": "In 25 pure metals the vacancy's energy was 0.3 eV from the measured one on average and up to 1.1 eV off, and O's in twelve oxides 0.8 eV and up to 1.9; no alloy or metallic compound was checked, and of magnetic compounds only two oxides, whose O vacancies were 0.3 and 0.9 eV too high."}, "notes": ["It is in a supercell of 64 atoms that repeats every 12.0 Å.", "In the compound the chemical potential of O is at most its element's, and wherever it is lower, the vacancy costs less by as much.", "This functional tends to spread electrons that may really be localised, with a distortion and a deep level, and no starting structure was made to localise a single one.", "Only the neutral defect was calculated, though in a crystal with a gap a charged one may cost less.", "The values leave out spin–orbit coupling.", "The remaining notes are on the crystal's structure and ground state.", "With spin–orbit coupling a gap in r²SCAN is usually too narrow, so it needn't be nearer the real one than the gap without."], "caution": "Some of these results are doubtful; see the notes after them.", "values": {"formation_energy_with_its_atom_put_in_its_element_eV": 6.05, "the_same_with_no_atom_moved_eV": 6.54, "element_as": "O₂ molecules", "change_of_net_moment_muB": 0.1}, "structure": {"origin_choice": 2, "cell": {"a": 4.228, "c": 9.602}, "sites": [["La", "2c", 0.25, 0.25, 0.3796], ["Zn", "2a", 0.75, 0.25, 0], ["Sb", "2c", 0.25, 0.25, 0.8226], ["O", "2b", 0.75, 0.25, 0.5]], "relaxed_in": "r²SCAN", "starting_structure": "a calculated one from the Materials Project"}, "ground_state": {"method": "r²SCAN", "program": "dft", "energy_above_hull_meV_per_atom": 0, "magnetic_order": "none"}, "notes_on_the_results": {"notes": ["Relaxing moves the nearest atoms: 4 La by 0.12 Å outwards.", "The crystal's gap in r²SCAN is 0.20 eV, and the vacancy leaves 2.0 electrons in the conduction band or near it. Electrons or holes crowd the band of so small a cell, and an estimate of that, 0.48 eV, has been taken off the energy. Even so, the vacancy's energy can lie 0.5 eV from a lone one's.", "A learned potential (PET-OMat) gave DFT its first guess, and found no other low minimum by pushing the atoms around this vacancy.", "The remaining notes are on the crystal's structure and ground state.", "In r²SCAN, a gap as narrow as this crystal's is often half the real one, or less."]}, "run_times": {"this_property": ["The learned potential PET-OMat, relaxations of a supercell with a vacancy (63 atoms, 1 defect position): 33 s on 16 vCPUs (Intel Xeon).", "r²SCAN relaxation in a fixed cell, 3 runs (2×2×2 k-mesh): from 23 s (63 atoms, 5 steps) to 47 s (63 atoms, spin-polarised, 4 steps) on 16 vCPUs (AMD EPYC), summing to 93 s.", "r²SCAN single point, 4 runs (63 atoms, spin-polarised): from 27 s (2×2×2 k-mesh) to 88 s (32 k-points) on 16 vCPUs (AMD EPYC), summing to 3.0 min.", "r²SCAN single point (8 atoms, 64 k-points): 8 s on 4 vCPUs (Intel Xeon).", "Together these used 82 vCPU-minutes.", "Its runs, timed or not, include those on the perfect crystal, but not any shared ones behind its element's energy."]}}